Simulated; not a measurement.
{"formula": "BaCd2(AsO4)2", "space_group": "R-3", "property": "electric field gradients and quadrupole couplings", "method": {"name": "r²SCAN", "program": "dft", "known_error": "In our tests on 74 crystals, 83 quadrupole couplings of various elements lay typically 10% from the measured ones, and within 25% four times in five, though small ones can be far off."}, "notes": ["The gradients are for atoms at rest. Vzz is the tensor's principal value of largest size. A coupling is the size of eQVzz/h, for the isotope's tabulated quadrupole moment Q (Stone, IAEA, INDC(NDS)-0833, 2021). A site's number counts its element's sites in the structure's order.", "The remaining notes are on the crystal's structure and ground state.", "The gap in r²SCAN is typically 20 to 30% too narrow, by our tests."], "values": {"sites": {"Ba": {"Vzz_1e21_V_per_m2": -2.25, "asymmetry": 0.0, "isotope": "137Ba", "quadrupole_coupling_size_MHz": 12.9, "highest_NQR_line_MHz": 6.43}, "Cd": {"Vzz_1e21_V_per_m2": 1.28, "asymmetry": 0.0}, "As": {"Vzz_1e21_V_per_m2": -7.41, "asymmetry": 0.0, "Vzz_axis": "along c (towards a neighbouring O)", "isotope": "75As", "quadrupole_coupling_size_MHz": 55.7, "highest_NQR_line_MHz": 27.9}, "O1": {"Vzz_1e21_V_per_m2": 13.4, "asymmetry": 0.0, "isotope": "17O", "quadrupole_coupling_size_MHz": 8.32, "highest_NQR_line_MHz": 2.49}, "O2": {"Vzz_1e21_V_per_m2": 12.4, "asymmetry": 0.32, "isotope": "17O", "quadrupole_coupling_size_MHz": 7.65, "highest_NQR_line_MHz": 2.25}}}, "structure": {"cell": {"a": 5.321, "c": 22.345}, "sites": [["Ba", "3a", 0, 0, 0], ["Cd", "6c", 0, 0, 0.1824], ["As", "6c", 0, 0, 0.4162], ["O", "6c", 0, 0, 0.342], ["O", "18f", 0.0098, 0.3874, 0.2252]], "relaxed_in": "r²SCAN", "starting_structure": "a calculated one, made by putting other elements into a structure from the Materials Project or the Crystallography Open Database and relaxing it with the learned potential PET-OMat"}, "ground_state": {"method": "r²SCAN", "program": "dft", "energy_above_hull_meV_per_atom": 6, "magnetic_order": "none"}, "notes_on_the_results": {"notes": ["By Löwdin's projections, As's p orbital along the axis of Vzz holds 0.69 electrons, and the two across it 0.68 each on average. These counts move charge from anions to cations, so they compare only between sites with like neighbours, and to about 0.03 electron. In our tests an imbalance of under 0.2 electron followed the gradient poorly."]}, "run_times": {"this_property": ["r²SCAN single point with electric field gradients (13 atoms, 196 k-points): 22 s on 4 vCPUs (Intel Xeon).", "r²SCAN single point (13 atoms, 196 k-points): 24 s on 4 vCPUs (Intel Xeon).", "Together these used 3.1 vCPU-minutes."]}}